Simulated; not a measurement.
{"material": "amorphous SiZrO₄ on InP", "family": "amorphous insulators on silicon, germanium and other cubic channels", "design": {"channel": "InP", "host": "Si", "guest": "Zr", "share": 0.5, "nitrogen": 0}, "what": "one cell of amorphous SiZrO₄", "formula": "Zr18O72Si18", "method": "Quenched from the melt with the learned potential PET-MAD, which also gave the vibrations, and relaxed with its cell in r²SCAN (our DFT code). The gap with vibrations is from one snapshot, so its difference from the gap at rest is noisy. A gap is at Γ. It passes over one filled level for every 20 anions, and up to as many empty ones that are spread over fewer than ten atoms. The optical permittivity is from r²SCAN in VASP.", "check_against_measurements": {"summary": "This method failed its check, against internal photoemission from one group on 12 channels and photoemission from seven groups on silicon. Between channels, a change in the insulator's conduction edge over the channel's valence edge was 0.68 eV off (root mean square), where 0.5 was allowed and predicting no change gives 0.70. A change of insulator was 0.69 eV off for electrons, against 0.64, and 0.87 for holes, against 0.92. Without silica, both were about twice as far off as predicting no change. Against internal photoemission, the conduction edges of insulators other than silica lay 0.5 eV too low on silicon, on average, and 0.5 eV too high on germanium. Barriers for holes were 0.7 eV too high on average, and Al₂O₃'s and HfO₂'s on silicon 0.9 to 2.3 eV too high. Nine of the alloy channels weren't compared, SiGe among them. The channel's gap, which the barrier for electrons subtracts, is unchecked, as are the density, the permittivity and the bonds.", "properties": {}}, "caveats": ["By our own rule, a cell is partly crystallised if its cations' strongest Bragg peak is over half a perfect crystal's. Glassy ones have 0.15 to 0.4 of it, and some lie between.", "The hybrid's gaps of these glasses can miss those of real films by about 2 eV either way. Silica's is 9.9 eV against a measured 8.9 (Afanas'ev and Stesmans, 2000)."], "quench_ps": 14.1, "partly_crystallised": false, "density_g_cm3": 3.477, "optical_permittivity_zz": 3.059, "gap_ev": {"r2scan": 4.952, "hse06": 6.082, "dielectric_dependent_pbe0": 7.624, "dielectric_dependent_pbe0_with_vibrations": 7.073}, "cations": {"Si": {"anions_around": 4.0, "median_bond_angstrom": 1.623}, "Zr": {"anions_around": 5.833, "median_bond_angstrom": 2.09}}, "largest_force_left_ev_angstrom": 0.04, "structure_from_learned_potential": {"lattice_angstrom": [[11.63, 0.0, 0.0], [0.0, 11.63, 0.0], [0.0, 0.0, 11.63]], "sites_fractional": [["Zr", 0.98, 0.8051, 0.4977], ["Si", 0.0406, 0.9393, 0.2418], ["Zr", 0.0195, 0.4286, 0.1239], ["O", 0.9762, 0.1795, 0.4297], ["Si", 0.9257, 0.0956, 0.5278], ["O", 0.4127, 0.0049, 0.8466], ["Si", 0.6058, 0.4813, 0.1045], ["O", 0.6301, 0.7074, 0.5276], ["O", 0.4438, 0.7018, 0.998], ["O", 0.9808, 0.6335, 0.8158], ["O", 0.6251, 0.3421, 0.83], ["Zr", 0.585, 0.4949, 0.7457], ["O", 0.6352, 0.0522, 0.6813], ["O", 0.3007, 0.5276, 0.9157], ["O", 0.1162, 0.4723, 0.2779], ["O", 0.8982, 0.5198, 0.257], ["O", 0.0625, 0.8367, 0.3351], ["O", 0.1372, 0.6318, 0.6482], ["Si", 0.0474, 0.1866, 0.3111], ["Zr", 0.9586, 0.6676, 0.9898], ["Si", 0.712, 0.5926, 0.5295], ["Si", 0.8442, 0.4489, 0.3685], ["O", 0.6783, 0.9694, 0.465], ["O", 0.1641, 0.4183, 0.7036], ["Zr", 0.3165, 0.8857, 0.5772], ["O", 0.2185, 0.0347, 0.729], ["O", 0.1049, 0.8881, 0.1288], ["Si", 0.3987, 0.571, 0.003], ["Zr", 0.3063, 0.3435, 0.6088], ["O", 0.0912, 0.2, 0.818], ["O", 0.5347, 0.4365, 0.2161], ["O", 0.7445, 0.5529, 0.3968], ["O", 0.0383, 0.6397, 0.4408], ["O", 0.4998, 0.9435, 0.0576], ["O", 0.1367, 0.8518, 0.5764], ["Zr", 0.0763, 0.6603, 0.2653], ["O", 0.9319, 0.4308, 0.4738], ["Zr", 0.7888, 0.3821, 0.9081], ["O", 0.8337, 0.7776, 0.3805], ["Zr", 0.785, 0.2389, 0.1806], ["Zr", 0.7849, 0.6776, 0.2497], ["O", 0.5703, 0.1605, 0.4989], ["O", 0.37, 0.0339, 0.5107], ["O", 0.9026, 0.4906, 0.0062], ["O", 0.7971, 0.1414, 0.556], ["Zr", 0.48, 0.2434, 0.8199], ["Zr", 0.2052, 0.3878, 0.8722], ["O", 0.0686, 0.8047, 0.9242], ["O", 0.8439, 0.2267, 0.0101], ["O", 0.192, 0.2166, 0.6064], ["O", 0.8292, 0.621, 0.5975], ["Zr", 0.099, 0.7637, 0.74], ["O", 0.6267, 0.939, 0.88], ["O", 0.813, 0.7347, 0.9325], ["O", 0.549, 0.1439, 0.9437], ["O", 0.5204, 0.4929, 0.9896], ["O", 0.9072, 0.9643, 0.224], ["O", 0.3277, 0.2758, 0.8827], ["O", 0.2378, 0.694, 0.2723], ["O", 0.6495, 0.6125, 0.1364], ["O", 0.097, 0.0623, 0.2747], ["Si", 0.4115, 0.4906, 0.2496], ["O", 0.6877, 0.825, 0.2116], ["O", 0.7081, 0.8413, 0.6994], ["Si", 0.1282, 0.1398, 0.6988], ["Zr", 0.5388, 0.7891, 0.1138], ["Si", 0.5893, 0.771, 0.6472], ["O", 0.8241, 0.0239, 0.8041], ["O", 0.2073, 0.4369, 0.4788], ["O", 0.3578, 0.5457, 0.1338], ["O", 0.5846, 0.6697, 0.7436], ["O", 0.723, 0.0998, 0.2401], ["O", 0.4777, 0.847, 0.6371], ["Si", 0.3601, 0.7141, 0.3333], ["Zr", 0.9262, 0.1452, 0.8751], ["Si", 0.2833, 0.9589, 0.8292], ["O", 0.8778, 0.2964, 0.8008], ["O", 0.7769, 0.3393, 0.3204], ["O", 0.3424, 0.7766, 0.454], ["O", 0.9688, 0.2562, 0.2143], ["O", 0.1122, 0.3549, 0.0088], ["O", 0.4212, 0.1918, 0.6664], ["O", 0.0071, 0.0916, 0.6426], ["O", 0.2238, 0.963, 0.9527], ["O", 0.0068, 0.0243, 0.9715], ["O", 0.6415, 0.4875, 0.5879], ["Si", 0.4345, 0.1553, 0.5287], ["Si", 0.0965, 0.9245, 0.9951], ["Si", 0.7045, 0.9678, 0.7689], ["Zr", 0.82, 0.6899, 0.7671], ["O", 0.0836, 0.5892, 0.0979], ["O", 0.7, 0.3817, 0.0802], ["O", 0.42, 0.587, 0.3496], ["O", 0.3292, 0.389, 0.2883], ["O", 0.1608, 0.2602, 0.3348], ["O", 0.9143, 0.9689, 0.4702], ["Si", 0.2047, 0.3889, 0.3447], ["Si", 0.521, 0.0089, 0.9386], ["O", 0.3778, 0.2684, 0.472], ["O", 0.4308, 0.4117, 0.719], ["Si", 0.6716, 0.0796, 0.5473], ["O", 0.7506, 0.5281, 0.8148], ["Zr", 0.7657, 0.9443, 0.318], ["Zr", 0.066, 0.5069, 0.5624], ["O", 0.4437, 0.7851, 0.2478], ["O", 0.9425, 0.803, 0.6749], ["O", 0.2711, 0.8352, 0.7632], ["O", 0.923, 0.7208, 0.1633]]}, "structure_after_r2scan": {"lattice_angstrom": [[11.646, -0.09, -0.546], [-0.09, 11.638, -0.082], [-0.546, -0.082, 11.655]], "sites_fractional": [["Zr", 0.9827, 0.8106, 0.4938], ["Si", 0.0391, 0.9419, 0.242], ["Zr", 0.0212, 0.4294, 0.1335], ["O", 0.9843, 0.1849, 0.4321], ["Si", 0.9209, 0.1018, 0.5169], ["O", 0.4045, 0.0106, 0.8401], ["Si", 0.5924, 0.469, 0.1035], ["O", 0.6266, 0.7149, 0.5147], ["O", 0.4261, 0.6759, 0.9968], ["O", 0.9904, 0.6325, 0.8199], ["O", 0.6322, 0.3488, 0.826], ["Zr", 0.6006, 0.4866, 0.7129], ["O", 0.6535, 0.0452, 0.6566], ["O", 0.2628, 0.5111, 0.9205], ["O", 0.124, 0.4771, 0.292], ["O", 0.8944, 0.5152, 0.2524], ["O", 0.0649, 0.8425, 0.3385], ["O", 0.143, 0.6302, 0.66], ["Si", 0.0502, 0.1924, 0.3168], ["Zr", 0.97, 0.6722, 0.991], ["Si", 0.7053, 0.5984, 0.5078], ["Si", 0.8375, 0.4527, 0.3607], ["O", 0.6685, 0.9771, 0.4347], ["O", 0.133, 0.4073, 0.6965], ["Zr", 0.3247, 0.8776, 0.5837], ["O", 0.1781, 0.0102, 0.7627], ["O", 0.1093, 0.8895, 0.1383], ["Si", 0.3735, 0.5477, 0.0048], ["Zr", 0.2944, 0.3365, 0.6408], ["O", 0.0878, 0.2002, 0.8242], ["O", 0.5341, 0.4337, 0.22], ["O", 0.7405, 0.5597, 0.3777], ["O", 0.0394, 0.6474, 0.4412], ["O", 0.5114, 0.9321, 0.0333], ["O", 0.1443, 0.8468, 0.5782], ["Zr", 0.0826, 0.6664, 0.2731], ["O", 0.9258, 0.437, 0.4725], ["Zr", 0.7942, 0.3855, 0.9107], ["O", 0.8344, 0.7771, 0.3692], ["Zr", 0.7798, 0.2394, 0.1767], ["Zr", 0.7871, 0.6754, 0.2333], ["O", 0.5572, 0.1622, 0.4985], ["O", 0.3703, 0.0348, 0.5478], ["O", 0.902, 0.4965, 0.0118], ["O", 0.7929, 0.1498, 0.529], ["Zr", 0.4782, 0.277, 0.8478], ["Zr", 0.1599, 0.3727, 0.8677], ["O", 0.0728, 0.8121, 0.9277], ["O", 0.8396, 0.2285, 0.0136], ["O", 0.2004, 0.191, 0.6328], ["O", 0.8233, 0.6233, 0.5865], ["Zr", 0.1057, 0.7638, 0.7452], ["O", 0.6279, 0.9662, 0.8618], ["O", 0.8217, 0.7291, 0.9228], ["O", 0.5391, 0.1533, 0.9547], ["O", 0.4877, 0.4582, 0.9932], ["O", 0.9043, 0.9588, 0.2128], ["O", 0.3042, 0.2969, 0.8365], ["O", 0.2442, 0.6971, 0.274], ["O", 0.6379, 0.6031, 0.1228], ["O", 0.0934, 0.0676, 0.2794], ["Si", 0.4174, 0.493, 0.2567], ["O", 0.686, 0.8178, 0.1939], ["O", 0.7171, 0.8408, 0.7019], ["Si", 0.1184, 0.1269, 0.712], ["Zr", 0.5271, 0.7808, 0.1034], ["Si", 0.5991, 0.7675, 0.641], ["O", 0.8335, 0.0272, 0.8119], ["O", 0.2127, 0.4378, 0.4978], ["O", 0.3451, 0.5277, 0.1372], ["O", 0.611, 0.6594, 0.7278], ["O", 0.7228, 0.0974, 0.2272], ["O", 0.4847, 0.8354, 0.6502], ["Si", 0.3734, 0.7275, 0.3266], ["Zr", 0.9316, 0.1492, 0.8954], ["Si", 0.2813, 0.9498, 0.8439], ["O", 0.8922, 0.3018, 0.8178], ["O", 0.7689, 0.3391, 0.3151], ["O", 0.3605, 0.7917, 0.4472], ["O", 0.9659, 0.2621, 0.2204], ["O", 0.093, 0.3426, 0.0177], ["O", 0.4525, 0.1986, 0.696], ["O", 0.9958, 0.0924, 0.6404], ["O", 0.2458, 0.9491, 0.9745], ["O", 0.0341, 0.0362, 0.983], ["O", 0.6348, 0.4886, 0.5519], ["Si", 0.4363, 0.1593, 0.5573], ["Si", 0.1135, 0.9271, 0.0056], ["Si", 0.7123, 0.9727, 0.761], ["Zr", 0.8287, 0.6831, 0.7577], ["O", 0.088, 0.5883, 0.1088], ["O", 0.6899, 0.378, 0.0755], ["O", 0.4437, 0.6056, 0.3392], ["O", 0.3422, 0.4026, 0.3207], ["O", 0.1673, 0.2663, 0.3415], ["O", 0.9087, 0.9739, 0.4574], ["Si", 0.2161, 0.3945, 0.363], ["Si", 0.5233, 0.0167, 0.9272], ["O", 0.3628, 0.2665, 0.5066], ["O", 0.4378, 0.4288, 0.7197], ["Si", 0.6683, 0.0821, 0.5251], ["O", 0.7672, 0.5182, 0.7959], ["Zr", 0.7658, 0.9437, 0.3042], ["Zr", 0.0683, 0.5096, 0.5597], ["O", 0.4406, 0.8004, 0.2354], ["O", 0.9495, 0.8, 0.6671], ["O", 0.28, 0.8276, 0.7745], ["O", 0.928, 0.7182, 0.162]]}, "run_times": ["r²SCAN and HSE06 on the channel's crystal in our DFT code (8 atoms): 28 s on 16 vCPUs (AMD EPYC).", "melt, quench and vibrations of the glass with PET-MAD, 6 runs (108 atoms): 3,154 to 3,234 s each on 4 vCPUs (AMD EPYC).", "r²SCAN relaxation of the glass in our DFT code, 6 runs (108 atoms): 109 to 678 s each on 16 vCPUs (AMD EPYC, Intel Xeon).", "levels of the glass in our DFT code, once with HSE06 and twice with dielectric-dependent PBE0, 6 runs (108 atoms): 219 to 726 s each on 16 vCPUs (AMD EPYC, Intel Xeon).", "melt and quench of the insulator on the channel with PET-MAD, 10 runs (250 atoms): 702 to 1,395 s each on 16 vCPUs (AMD EPYC, Intel Xeon).", "r²SCAN relaxation of the stack in our DFT code, 10 runs (250 atoms): 202 to 518 s each on 16 vCPUs (AMD EPYC, Intel Xeon)."]}